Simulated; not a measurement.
{"guest": "Ge", "face": "NiSi₂(111)", "about": "Ge in place of Ni, from the face inwards. That bears on whether it gathers at the face of a growing film of NiSi2, or is buried in it. The face was cut from the crystal with a = 5.44 Å, with Si outermost.", "method": "Plane-wave PAW DFT in VASP 6.6.1, with its usual datasets at 450 eV. rev-vdW-DF2 made the structures, from the proposals of the learned potential PET-MAD. RPBE, BEEF-vdW and r²SCAN+rVV10 are single points on those, with all lengths scaled to each one's own lattice. The face is an ideal one, in a small cell with no other defect, and energies are electronic unless they say otherwise. The slab is Ni16Si32, 10.9 Å thick with its lowest 16 atoms held, in a cell of 0.51 nm² by 24.5 Å. Its k-mesh is 3×3 for structures and 5×5 for energies, which are extrapolated from a Gaussian smearing of 0.2 eV, and have a dipole correction. The slab's runs have no spin, and each state was tested for a magnet from one start in rev-vdW-DF2. Against rev-vdW-DF2's, lengths are +0.8% in RPBE, +0.3% in BEEF-vdW, -1.0% in r²SCAN+rVV10. The guest is counted from solid Ge, and the atom that it replaces from ferromagnetic solid Ni, which needn't be in equilibrium with this compound.", "search": "One Ni atom was replaced in each of 2 of its planes. At each site, PET-MAD relaxed 32 starts up to 1.5 Å off the site, and DFT the lowest one or two that stayed within 2.4 Å of it and left the other atoms on theirs. Any structure in which whole planes of the film had slid was set aside, even if lower, since these values are for the unfaulted film. The guest may be lower between the atoms, on top of the face, or where a neighbour has filled the site, none of which is sought here, and nor is any barrier.", "known_errors": ["Our check against measurements, mostly quoted ones, had only lone atoms in pure metals, with no halogen and only two on a lattice site. It added the interstitials' zero-point energies. For the deepest H's energy against the enthalpy of solution in the bulk, in 14 cases (H), rev-vdW-DF2 was off by a mean 0.11 eV (24% of their mean size), and by 21% in the changes between them, which met our mark. The first figure is 42% in RPBE, 52% in BEEF-vdW and 23% in r²SCAN+rVV10. For the face's state against the deepest, beside the enthalpy of segregation, in 15 cases (C, S, Si and H), rev-vdW-DF2 was off by a mean 0.29 eV (23% of their mean size), and by 56% in the changes between them, which missed our mark. The first figure is 25% in RPBE, 25% in BEEF-vdW and 30% in r²SCAN+rVV10. Those on a lattice site were off by 0.70 eV (50%) and 0.75 eV (79%), against measurements that we had marked beforehand as weak.", "In random samples, the differences between a case's states and tops moved by a mean 0.01 eV (1% of their mean size) and at most 0.10 eV, in 174 cases, with two more k-points each way in rev-vdW-DF2. Lone atoms' formation energies then moved by a mean 0.01 eV (1% of their mean size) and at most 0.14 eV, in 171 cases. The Bader charges' grid wasn't tested.", "Our DFT code, a second code with its own datasets, differed on the energies between states and tops by a mean 0.02 eV (1% of their mean size) and at most 0.14 eV, in 122 cases, and in r²SCAN+rVV10 by a mean 0.02 eV (1% of their mean size) and at most 0.15 eV, in 122 cases. It didn't repeat the formation energies.", "On lattice sites, a larger slab moved those differences in rev-vdW-DF2 by a mean 0.11 eV (13% of their mean size) and at most 0.53 eV, in 18 cases, and the formation energies by a mean 0.09 eV (5% of their mean size) and at most 0.59 eV, in 20 cases.", "Between the atoms, a larger slab moved those differences in rev-vdW-DF2 by a mean 0.08 eV (4% of their mean size) and at most 0.37 eV, in 9 cases, and the formation energies by a mean 0.05 eV (4% of their mean size) and at most 0.20 eV, in 9 cases.", "With three times the starts, on the same potential, 1 of 119 states and 1 of 15 tops were new or over 0.05 eV lower."], "sites": [{"site_under_the_outermost_atoms_Å": 0.7, "the_guest_lies": "beside or over the vacancy, rather than in it", "formation_energy_eV": {"rev-vdW-DF2": 1.72, "RPBE": 1.74, "BEEF-vdW": 1.63, "r²SCAN+rVV10": 1.99, "range": "0.36 eV, 20% of their mean size", "signs": "agree"}, "energy_over_that_at_3.8_Å_eV": {"rev-vdW-DF2": -2.01, "RPBE": -1.9, "BEEF-vdW": -2.1, "r²SCAN+rVV10": -2.43, "range": "0.53 eV, 25% of their mean size", "signs": "agree"}, "in_rev-vdW-DF2": {"move_off_the_site_Å": 2.24, "height_over_the_clean_face's_outermost_atoms_Å": 1.52, "nearest_neighbours_Å": {"Si": [2.58, 2.58, 2.58]}, "bader_charge_e": 0.12, "largest_move_of_a_film_atom_Å": 0.13, "it_and_its_neighbours_Å": "Ge 0.00 0.00 1.52; Si 0.00 2.09 0.01; Si -1.81 -1.04 0.01; Si 1.81 -1.04 0.01"}}, {"site_under_the_outermost_atoms_Å": 3.8, "the_guest_lies": "in the site", "formation_energy_eV": {"rev-vdW-DF2": 3.73, "RPBE": 3.64, "BEEF-vdW": 3.73, "r²SCAN+rVV10": 4.42, "range": "0.78 eV, 20% of their mean size", "signs": "agree"}, "in_rev-vdW-DF2": {"move_off_the_site_Å": 0.17, "height_over_the_clean_face's_outermost_atoms_Å": -3.64, "nearest_neighbours_Å": {"Si": [2.52, 2.52, 2.52, 2.53, 2.54, 2.54, 2.6, 2.61]}, "bader_charge_e": -0.37, "largest_move_of_a_film_atom_Å": 0.41, "it_and_its_neighbours_Å": "Ge 0.00 0.00 -3.64; Si -2.06 -1.19 -2.82; Si 2.06 -1.19 -2.81; Si 0.00 2.38 -2.81; Si 2.03 1.17 -4.61; Si 0.00 -2.35 -4.61; Si -2.03 1.17 -4.61; Si 0.00 0.00 -6.24; Si 0.00 0.00 -1.03"}}], "run_times": ["rev-vdW-DF2 single points on a crystal at several volumes in VASP, 3 runs (1 to 3 atoms): 356 to 756 s each on 16 vCPUs (AMD EPYC).", "RPBE single points on a crystal at several volumes in VASP, 3 runs (1 to 3 atoms): 40 to 51 s each on 16 vCPUs (AMD EPYC).", "BEEF-vdW single points on a crystal at several volumes in VASP, 3 runs (1 to 3 atoms): 380 to 430 s each on 16 vCPUs (AMD EPYC).", "r²SCAN+rVV10 single points on a crystal at several volumes in VASP, 3 runs (1 to 3 atoms): 106 to 207 s each on 16 vCPUs (AMD EPYC).", "a search with the learned potential PET-MAD, 3 runs (48 atoms): 31 to 76 s each on 16 vCPUs (AMD EPYC).", "rev-vdW-DF2 relaxation of a slab in VASP, with the learned potential PET-MAD choosing the steps, 4 runs (48 atoms): 324 to 480 s each on 16 vCPUs (AMD EPYC, Intel Xeon).", "rev-vdW-DF2 single point on a slab in VASP, with Bader's charges by critic2, 3 runs (48 atoms): 299 to 426 s each on 16 vCPUs (AMD EPYC).", "RPBE, BEEF-vdW and r²SCAN+rVV10 single points on a slab in VASP, 3 runs (48 atoms): 1,317 to 1,874 s each on 16 vCPUs (AMD EPYC).", "rev-vdW-DF2 test for spin in VASP, 3 runs (48 atoms): 411 to 665 s each on 16 vCPUs (AMD EPYC)."]}